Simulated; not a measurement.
{"formula": "Cs3PbCd2Br9", "space_group": "P-3m1", "property": "effective masses", "method": {"name": "r²SCAN+rVV10 without spin–orbit coupling or phonons, as the bare bands' conductivity masses, averaged over each edge's carriers at 300 K", "program": "The DFT code and BoltzTraP2 26.3.1", "known_error": "In our tests against HSE06 with spin–orbit coupling, r²SCAN's mean masses were 8% off for the electrons of 12 semiconductors and 13% off for the holes of nine, which were mostly too light."}, "notes": ["A carrier's mass is the harmonic mean over directions.", "The distance to the next band is the least at one k-point, among the states within 0.1 eV of the edge.", "Spin–orbit coupling on its heavy atoms can change the masses markedly.", "The remaining notes are on the crystal's structure and ground state.", "With spin–orbit coupling a gap in r²SCAN+rVV10 is usually too narrow, so it needn't be nearer the real one than the gap without."], "caution": "The crystal's structure or ground state is in some doubt; see the notes after the results.", "structure": {"cell": {"a": 7.935, "c": 9.747}, "sites": [["Cs", "1a", 0, 0, 0], ["Cs", "2d", "1/3", "2/3", 0.3298], ["Pb", "1b", 0, 0, 0.5], ["Cd", "2d", "1/3", "2/3", 0.8428], ["Br", "3e", 0.5, 0, 0], ["Br", "6i", 0.1727, 0.8273, 0.6767]], "relaxed_in": "r²SCAN+rVV10", "starting_structure": "a calculated one from the Alexandria database"}, "values": {"electron_mass_mₑ": 0.27, "electron_masses_by_direction_mₑ": {"in the ab plane": 0.27, "along c": 0.26}, "electron_density_of_states_mass_mₑ": 0.26, "effective_density_of_conduction_states_at_300_K_per_cm3": 3.4e+18, "conduction_bottom_at": "A", "distance_to_the_next_conduction_band_eV": 1.96, "hole_mass_mₑ": 0.67, "hole_masses_by_direction_mₑ": {"in the ab plane": 0.65, "along c": 0.73}, "hole_density_of_states_mass_mₑ": 1.0, "effective_density_of_valence_states_at_300_K_per_cm3": 2.7e+19, "valence_top_at": "H", "distance_to_the_next_valence_band_eV": 0.86}, "ground_state": {"method": "r²SCAN+rVV10", "program": "dft", "energy_above_hull_meV_per_atom": 19, "magnetic_order": "none"}, "notes_on_the_results": {"notes": ["The remaining notes are on the crystal's structure and ground state.", "Spin–orbit coupling narrows the gap in r²SCAN+rVV10 little, if at all. In our tests on such compounds of Pb, Bi or Po, that gap was typically 20 to 30% narrower than HSE06's, which may itself be too wide."]}, "run_times": {"this_property": ["r²SCAN+rVV10 single point with band energies, 5 runs (15 atoms, 18 k-points): from 10 s (bands at 20 k-points) to 54 s (bands at 320 k-points) on 16 vCPUs (Intel Xeon), summing to 2.7 min.", "BoltzTraP2, band interpolation and Boltzmann transport (15 atoms, 2 bands, 186 irreducible k-points): 2 s on 4 vCPUs (Intel Xeon).", "Together these used 44 vCPU-minutes."]}}